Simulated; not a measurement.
{"material": "amorphous Sb₂₂Ge₁₂S₅₃Se₁₃", "family": "selector and phase-change alloys", "design": {"base": "S", "second": "Ge", "second_percent": 12, "third": "Se", "third_percent": 13, "fourth": "Sb", "fourth_percent": 22}, "nominal_atomic_percent": {"Ge": 12.0, "S": 53.0, "Sb": 22.0, "Se": 13.0}, "method": "One cell of this glass, which learned potentials quenched from the melt and DFT then relaxed. One cell's values scatter about the glass's. The melts were cooled under a load, which was chosen to bring six trial glasses near their measured densities. So fast a quench leaves more disorder than a real glass has, and the composition may really crystallise or unmix. VASP then calculated the cells in r²SCAN+rVV10 at one k-point, without spin. A learned potential proposes how the ions follow a strain or a field, and directions in which it slides are pinned. That can leave one cell's modulus a fifth too high. The moduli are Voigt's averages, an upper bound. Neighbours are counted within 0.4 Å of the sum of their covalent radii but not across four-membered rings, and their means are over the atoms. The mean bond length averages each kind of bond's median. The formation energy is from the elements' crystals and molecules, with no correction. The electrons' responses are plain r²SCAN's. The spectrum is of independent electrons on a finer mesh, with the empty bands raised by HSE06's shift. Tauc's line is fitted where α is 100,000 to 400,000 per cm. The index is at 1550 nm, from that spectrum alone. The index leaves out the defects' absorption, below the Tauc gap or under 0.25 eV in r²SCAN. A nearly gapless cell's index can be a fifth from the others'.", "check_against_measurements": {"summary": "Against measurements on chalcogenide films and glasses, this method's mean error, and its root-mean-square error in a change, were: density 3% low and 4% (32 cases, and 1 with no value); Young's modulus 14% low and 20% (32 cases); index 7% high and 11% (18 cases); dielectric constant κ 4% high and 24% (8 cases, and 2 with no value); Tauc gap 22% low and 29% (27 cases). Over amorphous materials of all sorts, they were 1% high and 2% for 50 bond lengths, and 1% high and 13% for 53 coordination numbers. Between like materials the Tauc gap did no better than predicting no change. There were too few cases to judge dielectric constant κ. No formation energy or thermal conductivity was compared.", "properties": {"density": {"bar": "met", "least_change_taken_as_resolved": "10%"}, "Young's modulus": {"bar": "missed, with an error in a change of 20%, against a bar of 13% and 44% for predicting no change", "least_change_taken_as_resolved": "22%"}, "refractive index": {"bar": "missed, with an error in a change of 11%, against a bar of 3.5% and 22% for predicting no change", "least_change_taken_as_resolved": "13%"}, "mean bond length": {"bar": "missed, with an error in a change of 2.7% among films, against a bar of 2% and 22% for predicting no change", "least_change_taken_as_resolved": "4%"}, "mean coordination number": {"bar": "missed, with an error in a change of 13% (15% among films), against a bar of 10% and 69% for predicting no change", "least_change_taken_as_resolved": "17%"}}, "failed": {"Tauc gap, between like materials": "an error in a change of 29%, against a bar of 9% and 24% for predicting no change"}}, "atoms_in_the_cell": {"Ge": 12, "S": 53, "Sb": 22, "Se": 13}, "density_g_per_cm3": 3.69, "youngs_modulus_gpa": 17.367, "mean_coordination": 2.56, "mean_bond_length_angstrom": 2.407, "formation_energy_ev_per_atom": -0.211, "bulk_modulus_gpa": 13.465, "shear_modulus_gpa": 6.757, "failures": [], "structure_from_the_learned_potential": {"cubic_cell_side_angstrom": 14.012, "positions_angstrom": {"Ge": [[12.013, 0.925, 0.365], [1.316, 6.291, 12.444], [1.655, 8.935, 3.791], [2.223, 13.286, 9.874], [2.109, 3.709, 0.685], [7.524, 6.408, 10.738], [10.298, 13.222, 6.131], [5.592, 13.729, 10.755], [9.837, 7.076, 8.15], [2.076, 5.659, 7.363], [4.859, 12.03, 7.868], [6.454, 8.03, 2.921]], "S": [[13.714, 0.657, 7.71], [4.063, 4.719, 0.997], [5.362, 9.939, 3.084], [4.147, 4.934, 6.829], [1.773, 10.756, 12.945], [12.699, 2.017, 12.658], [6.578, 12.99, 8.886], [2.086, 10.105, 1.935], [13.359, 13.4, 1.216], [12.098, 2.923, 9.749], [10.69, 11.913, 11.126], [1.931, 13.084, 3.368], [0.812, 4.414, 2.367], [11.514, 6.435, 1.56], [5.097, 1.883, 10.735], [1.483, 1.138, 10.746], [3.152, 7.268, 3.704], [0.679, 7.071, 0.434], [5.788, 1.657, 6.535], [10.214, 13.59, 10.273], [11.115, 10.579, 2.457], [8.725, 11.917, 5.287], [11.689, 10.207, 6.164], [8.678, 10.264, 8.975], [4.061, 10.207, 8.894], [12.047, 12.033, 12.509], [1.351, 4.092, 12.629], [6.28, 4.957, 11.867], [5.442, 11.247, 5.968], [2.196, 1.513, 0.585], [7.639, 10.768, 0.451], [9.702, 1.061, 7.203], [13.503, 8.472, 3.613], [8.31, 4.2, 6.291], [8.312, 8.076, 12.014], [8.333, 7.792, 6.722], [13.673, 6.634, 10.966], [2.186, 7.65, 8.189], [2.253, 2.086, 5.497], [6.174, 7.232, 0.863], [6.118, 6.611, 4.584], [11.753, 11.923, 7.27], [8.115, 1.441, 3.928], [3.141, 13.504, 7.819], [9.667, 4.171, 13.357], [7.275, 13.151, 12.054], [6.112, 7.586, 9.493], [9.906, 0.269, 0.138], [8.49, 4.775, 2.738], [3.789, 12.539, 11.303], [11.542, 6.001, 7.124], [4.581, 12.638, 0.796], [0.79, 5.429, 5.539]], "Sb": [[9.885, 2.593, 5.233], [13.067, 0.697, 10.184], [7.286, 2.724, 11.6], [3.614, 7.166, 0.743], [0.21, 9.559, 0.403], [0.733, 0.992, 2.524], [3.671, 0.139, 4.759], [9.575, 12.42, 3.008], [13.202, 3.025, 7.573], [9.002, 2.467, 1.149], [6.195, 2.93, 4.476], [6.911, 9.588, 10.672], [9.16, 6.473, 1.043], [8.608, 6.216, 4.846], [6.918, 13.22, 0.505], [2.616, 4.766, 4.061], [3.983, 8.995, 6.718], [5.242, 10.272, 0.619], [3.67, 2.56, 7.527], [12.069, 4.473, 13.989], [1.501, 9.685, 10.758], [12.917, 10.867, 4.092]], "Se": [[11.281, 6.26, 4.957], [0.47, 11.739, 9.499], [6.544, 2.258, 0.035], [13.134, 8.723, 11.471], [8.822, 8.348, 3.085], [3.431, 7.189, 12.015], [1.206, 4.127, 8.927], [9.262, 5.286, 9.624], [4.791, 1.446, 2.826], [10.458, 9.065, 9.345], [11.469, 13.882, 4.14], [1.958, 10.314, 5.665], [11.856, 2.753, 1.976]]}}, "structure_relaxed_by_dft": {"cubic_cell_side_angstrom": 14.136, "positions_angstrom": {"Ge": [[12.345, 0.549, 0.222], [0.973, 6.337, 12.617], [1.781, 9.098, 3.674], [2.243, 13.547, 10.106], [2.079, 3.745, 0.689], [7.501, 6.604, 10.935], [10.462, 13.301, 6.182], [5.634, 13.979, 10.864], [9.833, 7.229, 8.349], [2.102, 5.832, 7.327], [4.832, 12.283, 7.968], [6.615, 8.035, 2.971]], "S": [[13.824, 0.812, 7.756], [4.001, 4.838, 0.957], [5.731, 10.042, 3.216], [4.151, 4.965, 6.875], [2.171, 10.431, 12.933], [12.972, 1.786, 12.707], [6.559, 13.255, 8.957], [2.296, 10.248, 1.839], [13.809, 13.261, 1.071], [12.266, 2.995, 9.884], [11.37, 11.995, 10.95], [2.159, 13.199, 3.328], [0.776, 4.226, 2.446], [11.508, 5.985, 1.737], [5.062, 2.005, 10.818], [1.611, 1.439, 10.718], [3.152, 7.3, 3.477], [0.632, 7.179, 0.53], [5.716, 1.775, 6.687], [11.01, 13.832, 10.456], [11.259, 10.664, 2.525], [8.861, 12.046, 5.287], [11.797, 10.294, 6.208], [8.645, 10.449, 9.111], [4.188, 10.337, 8.87], [11.371, 11.759, 13.127], [1.177, 4.143, 12.811], [6.301, 5.144, 12.117], [5.458, 11.61, 6.016], [2.326, 1.551, 0.47], [7.903, 11.004, 0.43], [9.792, 1.041, 7.206], [13.739, 8.62, 3.536], [8.424, 4.138, 6.412], [8.233, 8.283, 12.223], [8.288, 7.828, 6.88], [13.212, 6.665, 11.451], [2.218, 7.893, 7.949], [2.106, 2.166, 5.565], [6.149, 7.293, 0.954], [6.204, 6.574, 4.599], [11.928, 12.006, 7.323], [8.017, 1.483, 3.951], [3.0, 13.605, 7.954], [9.691, 4.011, 13.45], [7.433, 13.488, 12.07], [6.086, 7.754, 9.658], [10.492, 13.399, 13.857], [8.283, 4.568, 2.524], [3.858, 12.769, 11.465], [11.553, 6.115, 7.345], [4.893, 12.831, 0.891], [0.851, 5.546, 5.479]], "Sb": [[9.916, 2.516, 5.215], [13.379, 0.789, 10.218], [7.211, 2.887, 11.735], [3.541, 7.292, 0.954], [0.388, 9.698, 0.293], [0.873, 0.879, 2.374], [3.695, 0.249, 4.81], [9.748, 12.524, 3.028], [13.295, 3.193, 7.676], [8.749, 2.517, 1.213], [6.212, 3.082, 4.667], [6.884, 9.794, 10.804], [9.227, 6.28, 0.957], [8.679, 6.259, 5.085], [7.189, 13.451, 0.428], [2.591, 4.463, 4.147], [4.184, 9.298, 6.593], [5.529, 10.437, 0.728], [3.564, 2.661, 7.644], [12.085, 4.197, 0.033], [1.652, 9.423, 10.736], [13.07, 10.96, 4.173]], "Se": [[11.354, 6.456, 5.207], [0.265, 12.282, 10.238], [6.377, 2.342, 0.01], [13.298, 8.861, 11.587], [9.023, 8.115, 3.057], [2.826, 7.149, 11.469], [1.181, 4.372, 8.946], [9.24, 5.443, 9.819], [4.662, 1.778, 2.966], [10.41, 9.225, 9.514], [11.614, 14.015, 4.202], [2.115, 10.495, 5.529], [11.888, 2.284, 1.841]]}}, "run_times": ["melt and quench on a learned NEP in LAMMPS, and an anneal on PET-MAD-S 1.6, 6 runs (100 atoms): 1,151 to 1,199 s each on 4 vCPUs (AMD EPYC).", "r²SCAN+rVV10 relaxation in VASP, 6 runs (100 atoms): 498 to 2,830 s each on 16 vCPUs (AMD EPYC).", "r²SCAN response to a field in VASP, 4 runs (100 atoms): 1,514 to 2,933 s each on 16 vCPUs (AMD EPYC).", "r²SCAN+rVV10 force constants in VASP, 4 runs (100 atoms): 380 to 635 s each on 16 vCPUs (AMD EPYC, Intel Xeon).", "r²SCAN+rVV10 elastic constants in VASP, 5 runs (100 atoms): 832 to 1,408 s each on 16 vCPUs (AMD EPYC, Intel Xeon).", "HSE06 levels in VASP, 4 runs (100 atoms): 148 to 256 s each on 16 vCPUs (AMD EPYC, Intel Xeon).", "r²SCAN optical spectrum in VASP, 4 runs (100 atoms): 360 to 624 s each on 16 vCPUs (AMD EPYC, Intel Xeon).", "r²SCAN+rVV10 elastic constants in VASP, with no result: 1,074 s on 16 vCPUs (AMD EPYC)."]}